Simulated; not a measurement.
{"material": "YSn₃ on 3C-SiC(001)", "family": "contacts to silicon carbide", "design": {"semiconductor": "3C-SiC", "face": "(001)", "contact": "YSn3"}, "name": "YSn₃ on 3C-SiC(001)", "semiconductor": "3C-SiC", "semiconductor_face": "(001)", "contact": "YSn3", "contact_structure": "relaxed from COD 4343790", "contact_space_group": "Pm-3m", "spin": "none, so any magnetic order is left out", "terminating_element": null, "segregated_element": null, "method": "Periodic cells of alternating semiconductor and contact, each with two interfaces and its own orientation of the contact, which takes the strain. The learned potential PET-MAD chose each cell's endings and arrangement. Our DFT code then relaxed all but the semiconductor's middle in r²SCAN (PAW, 480 eV). A barrier joins r²SCAN's Fermi level to the bulk's HSE06 band edges through the electrostatic potential in that middle, with spin–orbit coupling in the valence edge. It and the interface energy are means of the cell's two interfaces. The interface energy is against the bulk semiconductor and the strained contact, whose strain energy is the learned potential's, at the chemical potentials given, which are in the middle of any range that is left free, and against the pure element for any added atoms. That with no reservoir has each cell at the potentials that favour it least, of those that the two crystals allow. A relaxation has settled once its forces are under 0.12 eV/Å and the next step promises under 0.03 eV, or once they are under 0.35 eV/Å and two steps have gained under 0.03 eV.", "check_against_measurements": {"summary": "This method failed its comparison with measurements on such contacts. Against 8 published barriers of cleanly laid or reacted contacts on bare 6H-SiC, it was 0.39 eV off (root mean square), and 0.18 eV too high on average. Seven more, on oxygen-covered 3C-SiC, were 0.71 eV too low. Over all 15, the difference between two contacts was 0.51 eV off, which is worse than the 0.41 eV of predicting none, and had the right sign in only 12 of 23 pairs that differ by 0.2 eV or more. Most compounds, and interface energies, are unchecked. The calculated gaps are 0.11 to 0.14 eV under the measured ones in Hara's thesis (Kyoto University). So these values are this method's, and aren't known to be a real contact's.", "properties": {}}, "notes": ["with one cell, the barrier is that of the arrangement found, and another search could give a different one", "every interface is clean and at 0 K; the search lets the outer 3 to 4 Å of each crystal mix, which for a reactive metal can take up most or all of the contact, as that may be only 11 Å thick", "the search is short and can miss the lowest arrangement, and the barriers have no image lowering or band bending", "the k-mesh is shifted to leave out the zone's centre, so states at a band's very edge aren't sampled; a negative barrier means that the Fermi level lies in the band, and its size is rough", "VASP supplied the band edges' small steps from the k-mesh to the true extrema, and the spin–orbit shift"], "electron_barrier_eV": 0.45, "hole_barrier_eV": 1.77, "hse06_band_gap_eV": 2.22, "interface_energy_J_per_m2": 1.55, "interface_energy_with_no_reservoir_J_per_m2": 2.08, "values_are": "means over the cells", "cells_without_a_result": 0, "barrier_standard_error_eV": 0.27, "barrier_standard_error_is": "from the 0.27 eV by which such a contact's cells usually scatter", "chemical_potentials_against_the_elements_eV": {"Si": -0.36, "C": -0.36, "Y": -1.0, "Sn": -0.33}, "cells": [{"contact_face": "(100)", "contact_strains_percent": [3.6, 3.6], "area_angstrom2": 47.4, "formula": "C45Si50Sn20Y8", "electron_barrier_eV": 0.45, "hole_barrier_eV": 1.77, "interface_energy_J_per_m2": 1.55, "k_mesh": [4, 4, 1], "largest_force_eV_per_angstrom": 0.097, "relaxation_settled": true, "thickest_mixed_layer_angstrom": 0.0, "contact_atoms": 28, "contact_atoms_over_3.6_angstrom_from_the_semiconductors": 20, "structure_from_the_learned_potential": {"lattice_angstrom": [[3.079, 6.157, 0.0], [-6.157, 3.079, 0.0], [0.001, -1.564, 37.845]], "species": ["Sn", "Sn", "Sn", "Sn", "Y", "Y", "Sn", "Sn", "Si", "Si", "Si", "Si", "Si", "C", "C", "C", "C", "C", "Si", "Si", "Si", "Si", "Si", "C", "C", "C", "C", "C", "Si", "Si", "Si", "Si", "Si", "C", "C", "C", "C", "C", "Si", "Si", "Si", "Si", "Si", "C", "C", "C", "C", "C", "Si", "Si", "Si", "Si", "Si", "C", "C", "C", "C", "C", "Si", "Si", "Si", "Si", "Si", "C", "C", "C", "C", "C", "Si", "Si", "Si", "Si", "Si", "C", "C", "C", "C", "C", "Si", "Si", "Si", "Si", "Si", "C", "C", "C", "C", "C", "Si", "Si", "Si", "Si", "Si", "C", "C", "C", "C", "C", "Si", "Si", "Si", "Si", "Si", "Sn", "Sn", "Y", "Y", "Sn", "Sn", "Sn", "Sn", "Y", "Y", "Sn", "Sn", "Sn", "Sn", "Sn", "Sn", "Y", "Y", "Sn", "Sn"], "cartesian_positions_angstrom": [[-4.616, 4.64, -15.338], [-1.537, 3.096, -15.151], [-3.054, 7.715, -14.832], [0.008, 6.167, -14.645], [-0.318, 1.045, -12.946], [-2.768, 5.143, -12.936], [-3.472, 2.026, -12.421], [0.377, 4.161, -12.412], [-4.617, 4.622, -10.424], [-1.343, 1.547, -10.356], [-1.739, 4.622, -10.353], [-1.876, 7.687, -10.299], [1.869, 4.634, -10.296], [-1.54, 3.084, -9.283], [1.543, 6.18, -9.261], [-4.626, 3.085, -9.264], [-1.545, 6.145, -9.26], [-4.613, 6.158, -9.261], [-0.0, 6.162, -8.193], [-3.087, 3.064, -8.184], [0.007, 3.101, -8.182], [0.005, 0.026, -8.148], [-3.085, 6.14, -8.148], [-0.002, 4.63, -7.092], [-0.0, 7.692, -7.092], [-3.078, 7.701, -7.083], [-3.078, 4.601, -7.08], [-0.0, 1.563, -7.079], [-1.542, 1.544, -5.991], [-1.537, 7.696, -5.99], [-1.537, 4.616, -5.99], [1.537, 4.623, -5.991], [-4.618, 4.621, -5.986], [-4.619, 3.079, -4.902], [1.54, 3.083, -4.902], [1.539, 6.161, -4.904], [-1.54, 3.08, -4.901], [-1.54, 6.157, -4.904], [0.0, 6.157, -3.81], [-3.079, 3.079, -3.81], [-3.079, 6.157, -3.81], [0.0, 0.0, -3.81], [0.0, 3.079, -3.81], [-3.079, 1.539, -2.721], [-3.079, 4.618, -2.721], [-3.079, 7.696, -2.721], [0.0, 1.539, -2.721], [0.0, 4.618, -2.721], [1.539, 4.618, -1.633], [-1.539, 1.539, -1.633], [-1.539, 4.618, -1.633], [-1.539, 7.696, -1.633], [-4.618, 4.618, -1.633], [1.539, 6.157, -0.544], [-1.539, 3.079, -0.544], [-1.539, 6.157, -0.544], [-4.618, 3.079, -0.544], [1.539, 3.079, -0.544], [-3.079, 6.157, 0.544], [0.0, 0.0, 0.544], [0.0, 3.079, 0.544], [0.0, 6.157, 0.544], [-3.079, 3.079, 0.544], [-3.079, 7.696, 1.633], [0.0, 1.539, 1.633], [0.0, 4.618, 1.633], [-3.079, 1.539, 1.633], [-3.079, 4.618, 1.633], [-1.539, 4.618, 2.721], [-1.539, 7.696, 2.721], [-4.618, 4.618, 2.721], [1.539, 4.618, 2.721], [-1.539, 1.539, 2.721], [-1.539, 6.157, 3.81], [-4.618, 3.079, 3.81], [1.539, 3.079, 3.81], [1.539, 6.157, 3.81], [-1.539, 3.079, 3.81], [-0.001, 3.074, 4.898], [0.001, 6.157, 4.898], [-3.08, 3.074, 4.898], [-3.078, 6.155, 4.894], [0.002, 0.0, 4.898], [-3.059, 7.695, 5.987], [-3.098, 4.615, 5.987], [0.0, 4.615, 5.989], [-3.069, 1.537, 5.999], [-0.008, 1.537, 5.999], [-1.56, 4.619, 7.056], [1.56, 4.608, 7.056], [-1.52, 7.686, 7.09], [-4.636, 4.62, 7.091], [-1.538, 1.536, 7.101], [-1.541, 6.148, 8.168], [-4.616, 6.16, 8.169], [1.558, 6.15, 8.17], [-1.556, 3.079, 8.172], [-4.617, 3.075, 8.193], [0.012, 5.818, 9.202], [-0.011, 3.411, 9.207], [-3.08, 3.272, 9.265], [-3.075, 9.03, 9.262], [-3.079, 6.152, 9.328], [-0.468, 7.312, 11.315], [0.488, 1.924, 11.319], [-2.55, 4.312, 11.849], [2.572, 4.93, 11.854], [-1.535, 1.536, 13.513], [0.012, 4.604, 13.773], [-4.605, 3.078, 14.045], [-3.067, 6.157, 14.254], [-2.088, 3.622, 16.086], [2.111, 5.616, 16.086], [-0.856, 6.976, 16.157], [0.88, 2.26, 16.158], [-3.064, 6.155, 18.265], [-1.529, 1.536, 18.525], [0.008, 4.616, 18.33], [-4.609, 3.079, 18.395], [-2.147, 4.086, 20.664], [2.16, 5.14, 20.662], [-0.71, 7.007, 20.608], [0.728, 2.223, 20.608]]}, "structure_relaxed_in_r2scan": {"lattice_angstrom": [[3.079, 6.157, 0.0], [-6.157, 3.079, 0.0], [0.004, -1.554, 38.182]], "species": ["Sn", "Sn", "Sn", "Sn", "Y", "Y", "Sn", "Sn", "Si", "Si", "Si", "Si", "Si", "C", "C", "C", "C", "C", "Si", "Si", "Si", "Si", "Si", "C", "C", "C", "C", "C", "Si", "Si", "Si", "Si", "Si", "C", "C", "C", "C", "C", "Si", "Si", "Si", "Si", "Si", "C", "C", "C", "C", "C", "Si", "Si", "Si", "Si", "Si", "C", "C", "C", "C", "C", "Si", "Si", "Si", "Si", "Si", "C", "C", "C", "C", "C", "Si", "Si", "Si", "Si", "Si", "C", "C", "C", "C", "C", "Si", "Si", "Si", "Si", "Si", "C", "C", "C", "C", "C", "Si", "Si", "Si", "Si", "Si", "C", "C", "C", "C", "C", "Si", "Si", "Si", "Si", "Si", "Sn", "Sn", "Y", "Y", "Sn", "Sn", "Sn", "Sn", "Y", "Y", "Sn", "Sn", "Sn", "Sn", "Sn", "Sn", "Y", "Y", "Sn", "Sn"], "cartesian_positions_angstrom": [[-4.616, 4.629, -15.354], [-1.539, 3.09, -15.23], [-3.065, 7.707, -14.837], [0.003, 6.162, -14.694], [-0.338, 1.094, -12.951], [-2.746, 5.08, -12.946], [-3.568, 2.031, -12.479], [0.479, 4.139, -12.474], [-4.617, 4.619, -10.42], [-1.35, 1.536, -10.348], [-1.728, 4.622, -10.347], [-1.858, 7.684, -10.284], [1.857, 4.631, -10.282], [-1.54, 3.079, -9.28], [1.546, 6.18, -9.242], [-4.623, 3.089, -9.251], [-1.545, 6.136, -9.242], [-4.613, 6.148, -9.251], [0.0, 6.158, -8.18], [-3.087, 3.058, -8.178], [0.008, 3.099, -8.178], [0.009, 0.027, -8.142], [-3.087, 6.131, -8.142], [-0.0, 4.624, -7.082], [0.0, 7.69, -7.081], [-3.078, 7.697, -7.077], [-3.078, 4.596, -7.071], [-0.0, 1.562, -7.07], [-1.541, 1.543, -5.987], [-1.538, 7.695, -5.988], [-1.537, 4.614, -5.988], [1.538, 4.62, -5.988], [-4.618, 4.618, -5.983], [-4.619, 3.077, -4.898], [1.54, 3.08, -4.898], [1.539, 6.159, -4.9], [-1.539, 3.079, -4.896], [-1.539, 6.155, -4.9], [0.0, 6.157, -3.81], [-3.079, 3.079, -3.81], [-3.079, 6.157, -3.81], [0.0, 0.0, -3.81], [0.0, 3.079, -3.81], [-3.079, 1.539, -2.721], [-3.079, 4.618, -2.721], [-3.079, 7.696, -2.721], [0.0, 1.539, -2.721], [0.0, 4.618, -2.721], [1.539, 4.618, -1.633], [-1.539, 1.539, -1.633], [-1.539, 4.618, -1.633], [-1.539, 7.696, -1.633], [-4.618, 4.618, -1.633], [1.539, 6.157, -0.544], [-1.539, 3.079, -0.544], [-1.539, 6.157, -0.544], [-4.618, 3.079, -0.544], [1.539, 3.079, -0.544], [-3.079, 6.157, 0.544], [0.0, 0.0, 0.544], [0.0, 3.079, 0.544], [0.0, 6.157, 0.544], [-3.079, 3.079, 0.544], [-3.079, 7.696, 1.633], [0.0, 1.539, 1.633], [0.0, 4.618, 1.633], [-3.079, 1.539, 1.633], [-3.079, 4.618, 1.633], [-1.539, 4.618, 2.721], [-1.539, 7.696, 2.721], [-4.618, 4.618, 2.721], [1.539, 4.618, 2.721], [-1.539, 1.539, 2.721], [-1.539, 6.157, 3.81], [-4.618, 3.079, 3.81], [1.539, 3.079, 3.81], [1.539, 6.157, 3.81], [-1.539, 3.079, 3.81], [-0.001, 3.077, 4.897], [0.001, 6.159, 4.897], [-3.081, 3.078, 4.896], [-3.078, 6.157, 4.892], [0.003, 0.001, 4.896], [-3.056, 7.696, 5.978], [-3.101, 4.618, 5.978], [0.0, 4.618, 5.984], [-3.072, 1.54, 5.989], [-0.006, 1.538, 5.989], [-1.566, 4.626, 7.047], [1.566, 4.609, 7.047], [-1.52, 7.688, 7.083], [-4.638, 4.626, 7.083], [-1.539, 1.539, 7.086], [-1.55, 6.151, 8.155], [-4.606, 6.164, 8.155], [1.56, 6.149, 8.146], [-1.56, 3.086, 8.146], [-4.618, 3.079, 8.18], [0.011, 5.841, 9.185], [-0.011, 3.394, 9.185], [-3.077, 3.266, 9.248], [-3.08, 9.047, 9.248], [-3.078, 6.158, 9.324], [-0.486, 7.26, 11.342], [0.495, 1.978, 11.343], [-2.599, 4.292, 11.833], [2.61, 4.946, 11.837], [-1.535, 1.538, 13.533], [0.007, 4.612, 13.738], [-4.61, 3.077, 14.107], [-3.071, 6.155, 14.223], [-2.135, 3.717, 16.163], [2.15, 5.515, 16.166], [-0.788, 6.973, 16.224], [0.802, 2.258, 16.223], [-3.07, 6.156, 18.358], [-1.532, 1.539, 18.635], [0.007, 4.614, 18.496], [-4.612, 3.077, 18.565], [-2.226, 4.031, 20.838], [2.238, 5.198, 20.838], [-0.717, 6.947, 20.8], [0.732, 2.281, 20.802]]}}], "notes_on_the_results": {"notes": ["the search could add or remove atoms at the chemical potentials given, as if from a reservoir, and the interface energy includes what that gained; had the two crystals been their only source, with pure elements left over, the same cells would give 2.08 J/m², or less if those elements reacted in turn"]}, "run_times": ["structure search with the learned potential PET-MAD (123 atoms): 752 s on 16 vCPUs (AMD EPYC).", "r²SCAN relaxation in our DFT code (123 atoms): 168 s on 16 vCPUs (Intel Xeon).", "r²SCAN single point in our DFT code (123 atoms): 380 s on 16 vCPUs (Intel Xeon)."]}